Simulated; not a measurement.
{"material": "amorphous SiO₂/largely crystalline HfO₂ with an oxide layer of 75% Th and 25% Ba", "family": "dipole layers between amorphous silica and largely crystalline hafnia", "design": {"dopant": "Th", "codopant": "Ba", "share": 25}, "added_cations_1e14_per_cm2": {"Ba": 1.81, "Th": 5.44}, "method": "Learned potentials made this structure. NEP89 quenched the two films, and PET-MAD relaxed them, and then, with every mass set to 25 u, melted the middle of the stack at 5000 K, held it at 3200 K for 4.5 ps, cooled it to 1400 K in 9 ps and then to 100 K, and relaxed it. r²SCAN at 500 eV (PAW, Γ point, dipole correction) then relaxed it for up to 12 steps, towards 0.12 eV/Å. Atoms tagged 0 stayed where the potentials put them, and those tagged 2 moved as one body. The undoped stacks' and crystalline oxides' values were calculated beforehand in the DFT code, with the same PAW files. A threshold shift is the vacuum step of a blank, which is the same stack with a layer of HfO₂, less this stack's.", "check_against_measurements": "This method missed its check: for six elements, differences between mean shifts were 0.32 V off, where 0.25 was allowed and predicting no change gives 0.44. That supports a large change's direction, and not its size. The other quantities are unchecked. No measured shift was compared for Ba. No measured shift was compared for Th.", "limits": "There is no silicon channel, gate metal or fixed charge, and the layer was put at the interface by hand. The potentials have no explicit long-range electrostatics. PET-MAD's energies favour large dipoles more than r²SCAN's do, so it probably exaggerates differences between layers. The slab's free faces can set its gap. The melt's height is fixed by an assumed volume for each oxide, which the added thickness mostly repeats.", "note": "This is one small glass. Its step scatters from glass to glass by 0.6 to 1.2 V, depending on the layer, so only the mean of many is a prediction. A state's shares are as the DFT code divides it among the atoms, and another division would give other shares.", "zero_of_the_shifts": "The blank only adds HfO₂ to HfO₂, which should shift nothing, yet its vacuum step lies 0.26 ± 0.05 V from that of the stack with no layer, for an unknown cause. So the zero of these shifts is unsure by about that much, and those from the blank were mostly more negative than the measured ones.", "threshold_shift_of_all_cells_V": {"mean": -0.793, "standard_error": 0.072, "cells": 128, "mean_from_the_stack_with_no_layer": -0.529}, "r2SCAN": {"vacuum_step_hafnia_less_silica_eV": -0.341, "slab_gap_eV": 3.925, "highest_filled_state_shares": {"O": 0.91, "Si": 0.0, "Hf": 0.03, "Ba": 0.01, "Th": 0.05}, "lowest_empty_state_shares": {"O": 0.28, "Si": 0.03, "Hf": 0.0, "Ba": 0.01, "Th": 0.68}, "threshold_shift_V": -1.583, "largest_force_left_eV_per_angstrom": 0.524, "dopants": {"Ba": {"effective_coordination_number": 6.84, "oxygen_bond_angstrom": 2.711, "share_of_its_oxygens_on_Si": 0.53, "share_of_its_oxygens_on_Hf": 0.47}, "Th": {"effective_coordination_number": 5.12, "oxygen_bond_angstrom": 2.297, "share_of_its_oxygens_on_Si": 0.31, "share_of_its_oxygens_on_Hf": 0.66}}, "Si_O_Si_bridges": 41, "oxygens_on_one_Si": 14, "O_O_bonds": 0}, "structure_from_the_learned_potentials": {"cell_angstrom": [10.5, 10.5, 30.0], "elements": "O O O O O Si O Si O O O O Si O Si O Si O Si O O O O Si O Si Si Si O Si O O O Si O Si Si O Si Si O O Si O O Si O Si O O O O O O O Si Si O O O O Si O O O O O O Si O O Si O O O O Hf O Hf Hf Hf Hf O O O O O O O Hf O O O O O O Hf O Hf Hf O O O O O O Hf O O O O Hf O Hf O O O Hf O Hf O O O O Hf O O O O O Hf Hf Hf O O Hf Hf O O Hf O Hf Hf Hf O O O O O O Ba Ba O O Th O Th O Th Th Th O O Th O O", "tags": "1110100010101001100111111110100100011111110100100011001110100000010000101121112222212122212111212212111121221121212122222211221222121111121121121111111111111111111111", "positions_angstrom": [[3.387, 2.311, 9.642], [2.585, 7.446, 9.719], [5.758, 1.93, 13.104], [7.817, 4.798, 8.11], [7.457, 1.003, 11.249], [1.522, 1.25, 6.359], [5.402, 3.393, 7.853], [4.64, 0.647, 6.49], [8.832, 9.291, 10.875], [2.52, 8.545, 5.539], [4.156, 5.037, 9.833], [1.077, 5.396, 6.84], [4.131, 0.844, 9.462], [9.558, 6.74, 8.071], [8.636, 4.002, 6.954], [9.86, 0.935, 12.15], [6.03, 8.382, 13.25], [3.071, 0.876, 6.245], [10.462, 2.067, 8.712], [7.171, 7.711, 12.32], [1.02, 3.178, 13.775], [8.757, 5.497, 15.145], [6.393, 8.267, 14.798], [6.044, 0.806, 12.002], [2.715, 6.333, 11.896], [2.907, 6.004, 10.334], [2.968, 7.538, 13.024], [1.106, 8.886, 6.256], [8.781, 4.003, 13.037], [4.436, 5.568, 5.858], [0.708, 10.421, 5.796], [0.745, 2.656, 10.042], [4.964, 9.688, 5.857], [10.241, 6.297, 6.652], [1.336, 2.779, 5.754], [8.394, 7.772, 11.266], [2.442, 10.281, 13.896], [9.418, 1.038, 9.448], [2.227, 3.216, 10.328], [8.947, 0.441, 10.931], [4.659, 8.484, 17.325], [9.453, 4.927, 10.117], [2.011, 4.146, 6.386], [1.769, 4.841, 10.058], [1.316, 8.785, 7.883], [4.153, 4.334, 8.338], [2.61, 3.389, 11.878], [5.995, 3.208, 6.329], [0.04, 7.7, 5.874], [4.352, 5.691, 7.479], [4.609, 7.58, 13.062], [4.426, 0.38, 18.663], [7.597, 3.036, 6.223], [9.241, 5.176, 5.984], [2.991, 10.169, 9.511], [2.544, 2.738, 13.386], [7.89, 4.368, 14.389], [9.753, 3.099, 7.695], [6.286, 4.609, 14.288], [5.626, 4.54, 5.464], [3.855, 8.33, 7.778], [4.02, 8.399, 6.148], [4.667, 7.1, 5.412], [5.421, 1.825, 5.725], [1.115, 1.322, 7.904], [5.008, 0.718, 10.764], [2.792, 3.655, 7.739], [5.012, 0.698, 8.074], [2.661, 8.774, 8.8], [3.067, 4.83, 5.344], [2.85, 1.163, 13.143], [8.626, 5.834, 9.04], [0.338, 6.074, 18.914], [2.576, 1.234, 16.966], [2.222, 1.99, 24.655], [10.06, 8.428, 20.018], [4.053, 9.921, 20.43], [3.889, 6.196, 19.065], [7.472, 8.388, 24.228], [2.221, 5.801, 23.132], [0.472, 8.389, 24.23], [0.472, 3.137, 24.23], [7.472, 6.914, 22.84], [0.954, 0.034, 14.482], [0.471, 9.639, 22.646], [7.428, 6.53, 19.471], [0.473, 1.666, 22.84], [5.723, 7.243, 24.654], [0.472, 4.389, 22.647], [7.536, 4.674, 20.354], [9.22, 9.682, 24.601], [9.196, 5.716, 21.076], [9.059, 0.256, 20.999], [2.174, 5.318, 20.933], [9.221, 1.99, 24.654], [6.451, 6.398, 17.146], [3.973, 8.387, 24.231], [7.471, 1.665, 22.84], [5.36, 2.117, 18.183], [5.721, 5.801, 23.132], [8.936, 3.037, 20.598], [0.732, 3.346, 19.004], [5.721, 5.501, 21.026], [2.441, 9.068, 12.75], [2.222, 7.241, 24.656], [5.82, 0.535, 21.024], [5.721, 0.552, 23.129], [9.222, 7.241, 24.655], [8.854, 8.197, 16.695], [1.709, 8.362, 16.966], [3.97, 4.387, 22.649], [0.599, 10.073, 20.223], [7.471, 9.638, 22.644], [5.575, 7.355, 18.706], [3.97, 9.637, 22.647], [2.295, 0.407, 21.052], [2.219, 9.682, 24.604], [2.221, 0.552, 23.13], [0.472, 6.916, 22.841], [9.222, 0.553, 23.129], [5.722, 1.992, 24.655], [5.721, 4.433, 24.606], [10.376, 2.641, 16.499], [0.002, 0.682, 18.759], [7.472, 3.137, 24.23], [3.972, 1.665, 22.841], [8.604, 10.484, 15.102], [3.971, 6.914, 22.844], [7.47, 4.388, 22.647], [2.219, 4.432, 24.607], [9.583, 2.388, 18.266], [9.222, 5.802, 23.131], [7.524, 1.559, 20.514], [7.561, 1.453, 18.516], [3.688, 3.191, 19.072], [3.112, 9.809, 17.085], [4.018, 4.626, 20.389], [9.221, 4.431, 24.603], [5.289, 8.358, 20.463], [5.628, 2.7, 14.95], [5.722, 9.683, 24.603], [0.317, 4.682, 20.402], [2.007, 6.986, 18.354], [3.972, 3.137, 24.231], [2.306, 5.517, 17.02], [6.159, 3.133, 19.957], [3.437, 9.832, 15.093], [2.212, 6.93, 14.269], [7.776, 2.889, 15.143], [4.846, 3.462, 16.769], [10.414, 8.207, 14.708], [4.504, 6.169, 15.488], [3.562, 3.286, 14.52], [8.43, 4.216, 18.477], [10.462, 4.922, 11.987], [7.866, 6.944, 9.954], [9.75, 1.638, 14.32], [5.838, 1.157, 16.323], [2.255, 3.315, 17.011], [8.006, 8.448, 20.605], [7.088, 9.625, 16.469], [5.897, 9.903, 12.778], [7.082, 8.974, 18.677], [8.632, 6.161, 17.333], [2.456, 8.954, 19.374], [9.653, 6.983, 12.002]]}, "structure_after_r2SCAN": {"cell_angstrom": [10.5, 10.5, 30.0], "elements": "O O O O O Si O Si O O O O Si O Si O Si O Si O O O O Si O Si Si Si O Si O O O Si O Si Si O Si Si O O Si O O Si O Si O O O O O O O Si Si O O O O Si O O O O O O Si O O Si O O O O Hf O Hf Hf Hf Hf O O O O O O O Hf O O O O O O Hf O Hf Hf O O O O O O Hf O O O O Hf O Hf O O O Hf O Hf O O O O Hf O O O O O Hf Hf Hf O O Hf Hf O O Hf O Hf Hf Hf O O O O O O Ba Ba O O Th O Th O Th Th Th O O Th O O", "tags": "1110100010101001100111111110100100011111110100100011001110100000010000101121112222212122212111212212111121221121212122222211221222121111121121121111111111111111111111", "positions_angstrom": [[3.342, 2.297, 9.636], [2.585, 7.421, 9.699], [5.945, 1.597, 13.199], [7.817, 4.798, 8.11], [7.514, 0.776, 11.218], [1.522, 1.25, 6.359], [5.402, 3.393, 7.853], [4.64, 0.647, 6.49], [8.986, 9.182, 10.822], [2.52, 8.545, 5.539], [4.174, 5.024, 9.831], [1.077, 5.396, 6.84], [4.144, 0.855, 9.47], [9.558, 6.74, 8.071], [8.636, 4.002, 6.954], [9.967, 0.873, 12.061], [6.013, 8.281, 13.197], [3.071, 0.876, 6.245], [10.462, 2.067, 8.712], [7.305, 7.674, 12.408], [1.244, 2.887, 14.126], [8.889, 5.222, 15.276], [6.276, 8.32, 14.761], [6.087, 0.632, 11.947], [2.654, 6.221, 11.861], [2.9, 5.97, 10.299], [3.023, 7.425, 12.954], [1.106, 8.886, 6.256], [8.95, 3.809, 13.114], [4.436, 5.568, 5.858], [0.708, 10.421, 5.796], [0.696, 2.66, 10.042], [4.964, 9.688, 5.857], [10.241, 6.297, 6.652], [1.336, 2.779, 5.754], [8.464, 7.713, 11.285], [2.511, 10.107, 13.732], [9.435, 0.992, 9.402], [2.188, 3.178, 10.331], [9.032, 0.336, 10.883], [4.057, 7.813, 17.31], [9.474, 4.909, 10.075], [2.011, 4.146, 6.386], [1.789, 4.789, 9.996], [1.316, 8.785, 7.883], [4.153, 4.334, 8.338], [2.412, 3.318, 11.917], [5.995, 3.208, 6.329], [0.04, 7.7, 5.874], [4.352, 5.691, 7.479], [4.668, 7.352, 12.944], [4.196, -0.265, 18.555], [7.597, 3.036, 6.223], [9.241, 5.176, 5.984], [3.03, 10.154, 9.528], [2.65, 2.57, 13.387], [8.035, 4.121, 14.475], [9.753, 3.099, 7.695], [6.452, 4.366, 14.269], [5.626, 4.54, 5.464], [3.855, 8.33, 7.778], [4.02, 8.399, 6.148], [4.667, 7.1, 5.412], [5.421, 1.825, 5.725], [1.115, 1.322, 7.904], [5.065, 0.889, 10.732], [2.792, 3.655, 7.739], [5.012, 0.698, 8.074], [2.661, 8.774, 8.8], [3.067, 4.83, 5.344], [2.907, 1.012, 13.01], [8.626, 5.834, 9.04], [0.398, 5.72, 18.714], [2.942, 1.102, 16.878], [2.02, 1.404, 24.563], [9.671, 7.864, 19.775], [3.818, 9.302, 20.365], [3.738, 5.679, 18.948], [7.27, 7.802, 24.136], [2.018, 5.215, 23.041], [0.269, 7.803, 24.139], [0.27, 2.551, 24.138], [7.27, 6.328, 22.748], [1.055, -0.196, 14.397], [0.269, 9.053, 22.554], [7.132, 5.926, 19.372], [0.27, 1.08, 22.749], [5.52, 6.656, 24.562], [0.27, 3.803, 22.556], [7.366, 4.036, 20.217], [9.017, 9.096, 24.51], [8.973, 5.16, 20.966], [8.851, -0.373, 20.915], [2.002, 4.925, 20.909], [9.018, 1.404, 24.562], [6.399, 6.11, 16.945], [3.77, 7.801, 24.14], [7.268, 1.079, 22.748], [4.834, 1.686, 17.966], [5.519, 5.215, 23.04], [8.649, 2.361, 20.465], [0.679, 2.956, 18.998], [5.547, 4.805, 20.946], [2.529, 8.933, 12.566], [2.019, 6.655, 24.565], [5.619, -0.075, 20.918], [5.518, -0.034, 23.038], [9.019, 6.654, 24.564], [8.869, 7.902, 16.593], [1.511, 8.32, 16.923], [3.767, 3.801, 22.557], [0.396, 9.404, 20.201], [7.269, 9.052, 22.553], [5.398, 6.855, 18.489], [3.767, 9.051, 22.555], [2.106, -0.162, 20.977], [2.017, 9.096, 24.513], [2.018, -0.034, 23.039], [0.27, 6.329, 22.75], [9.019, -0.033, 23.037], [5.519, 1.406, 24.563], [5.518, 3.847, 24.515], [10.403, 2.097, 16.54], [0.098, 0.2, 18.815], [7.269, 2.551, 24.139], [3.769, 1.079, 22.75], [8.723, 10.178, 14.935], [3.769, 6.328, 22.752], [7.267, 3.802, 22.556], [2.016, 3.846, 24.516], [9.596, 1.861, 18.343], [9.019, 5.216, 23.04], [7.324, 0.892, 20.27], [7.842, 0.678, 18.366], [3.406, 2.819, 18.968], [3.052, 9.54, 16.833], [3.771, 4.193, 20.313], [9.019, 3.845, 24.512], [5.133, 7.767, 20.328], [5.735, 2.481, 14.977], [5.52, 9.097, 24.512], [0.2, 4.42, 20.207], [2.05, 6.741, 18.076], [3.769, 2.551, 24.14], [2.206, 5.266, 16.69], [6.059, 2.452, 19.561], [3.525, 9.636, 14.908], [2.279, 6.887, 14.232], [7.903, 2.631, 15.187], [4.75, 3.213, 16.681], [10.396, 7.982, 14.643], [4.496, 5.788, 15.274], [3.834, 3.16, 14.267], [8.554, 3.835, 18.458], [10.482, 4.822, 11.948], [7.861, 6.91, 9.98], [9.846, 1.401, 14.309], [5.839, 0.893, 16.309], [2.028, 3.105, 16.889], [7.666, 7.888, 20.544], [7.289, 9.474, 16.485], [5.729, 9.656, 12.437], [6.859, 8.414, 18.5], [8.592, 5.936, 17.457], [2.17, 8.222, 19.594], [9.714, 6.884, 11.981]]}, "run_times": ["melt and quench of 2 cells with the learned potential PET-MAD, 64 runs (166 atoms): 2,287 to 4,981 s each on 4 vCPUs (AMD EPYC, Intel Xeon).", "r²SCAN relaxation, 128 runs (166 atoms): 161 to 1,592 s each on 16 vCPUs (AMD EPYC, Intel Xeon).", "HSE06 single point, 4 runs (166 atoms): 442 to 631 s each on 16 vCPUs (AMD EPYC)."]}